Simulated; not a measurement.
{"formula": "Fe2As", "space_group": "P4/nmm", "property": "relaxed structure and ground state", "method": {"name": "optB86b-vdW", "program": "VASP 6.6.1", "in_general": "The crystal is relaxed with density functional theory in VASP, a plane-wave PAW code, using optB86b-vdW, a nonlocal van der Waals functional, with spin. DFT starts from a learned potential's guess (PET-MAD or PET-OMat) where that lies near the starting structure, and from the starting structure too where the guess goes far. A few collinear magnetic orders are tried wherever a moment survives, and the relaxation keeps the starting symmetry unless such an order lowers it. All this is at 0 K, for perfectly ordered crystals, without zero-point energy, spin–orbit coupling or a Hubbard U. VASP gives the energies, forces and stresses, and our own optimiser moves the atoms and the cell, with the stress corrected for the finite cutoff.", "caveats": ["This functional's exchange is a GGA's, which makes a magnetic insulator's gap far too narrow, or closes it. In our test rev-vdW-DF2 gave NiCl₂ 1.0 eV, where HSE06 gave 4.2."]}, "notes": ["This functional's exchange is a GGA's, which makes a magnetic insulator's gap far too narrow, or closes it. In our test rev-vdW-DF2 gave NiCl₂ 1.0 eV, where HSE06 gave 4.2."], "values": {"volume_Å3_per_atom": 12.5, "density_g_per_cm3": 8.27, "band_gap_eV": 0.0, "magnetic_order": "antiferromagnetic", "net_spin_moment_μB_per_formula_unit": 0.0, "largest_atomic_spin_moment_μB": 2.13}, "structure": {"origin_choice": 2, "cell": {"a": 3.591, "c": 5.815}, "sites": [["Fe", "2a", 0.75, 0.25, 0], ["Fe", "2c", 0.25, 0.25, 0.327], ["As", "2c", 0.25, 0.25, 0.7329]], "relaxed_in": "optB86b-vdW", "starting_structure": "a measured one from the Crystallography Open Database", "before_relaxation": {"space_group": "P4/nmm", "origin_choice": 2, "cell": {"a": 3.627, "c": 5.973}, "sites": [["Fe", "2a", 0.75, 0.25, 0], ["Fe", "2c", 0.25, 0.25, 0.33], ["As", "2c", 0.25, 0.25, 0.735]]}}, "measured": ["Measured at an unlisted temperature: a = 3.627 Å and c = 5.973 Å (Arkiv foer Kemi, Mineralogi och Geologi, B 12, 1, 1935; COD 1011298). Cells that old were often given in kX units, and so may be 0.2% too short. The relaxed volume is 4.6% smaller. In the measured cell, the relaxed fractional coordinates put every atom within 0.02 Å of its measured place."], "notes_on_the_results": {"notes": ["Relaxed Fe₂As: space group P4/nmm, 6 atoms in the primitive cell, 12.50 Å³ per atom, 8.27 g/cm³", "Neighbours: Fe1 has 4 As at 2.37 Å and 8 Fe (4 at 2.54 and 4 at 2.62 Å) [FeAs₄ tetrahedron, angles 98 to 115°]. Fe2 has 5 As (1 at 2.36 and 4 at 2.56 Å) and 4 Fe at 2.62 Å. As has 9 Fe (1 at 2.36, 4 at 2.37 and 4 at 2.56 Å).", "DFT ends in this structure both from the starting structure and from a learned potential's guess.", "Elemental Fe couldn't be calculated in optB86b-vdW, so there is no formation energy.", "Magnetism: antiferromagnetic, with no net moment. Spins are parallel out to 2.62 Å, and opposed in all of the Fe2–Fe2 pairs at 3.24 Å and in none of the Fe1–Fe1 pairs at 3.59 Å. The spins form (001) layers 2.0 Å apart, three up and three down. The moments within atomic spheres, whose radii are about 0.4 of each atom's shortest bond and so grow with it, are Fe1 ±1.18, Fe2 ±2.13 μB.", "This is the lowest state found from 20 collinear starts. On the structure relaxed from parallel spins, rougher runs with fewer k-points give the states these energies in meV per Fe, by the share of pairs that are opposed: this order (none of Fe1–Fe1 at 2.56 Å, none of Fe1–Fe2 at 2.57 Å and all of Fe2–Fe2 at 3.32 Å), −3.0; parallel, 0; 1/4 of Fe1–Fe1 at 2.56 Å, 1/4 of Fe1–Fe2 at 2.57 Å and half of Fe2–Fe2 at 3.32 Å, +44; all of Fe1–Fe1 at 2.56 Å, half of Fe1–Fe2 at 2.57 Å and none of Fe2–Fe2 at 3.32 Å (0.4 to 2.2 μB on Fe), +123. With each relaxed and with the full k-points, this state lies 7.7 meV per Fe below parallel spins. The list leaves out further states, from +48 up.", "Band gap (optB86b-vdW): none, so it is a metal. The density of states at the Fermi level, averaged over about 0.1 eV, is 0.98 per eV per atom."]}, "run_times": {"this_calculation": ["VASP, optB86b-vdW single point, 28 runs: from 29 s (6 atoms, 294 k-points, light settings) to 75 min (12 atoms, 144 k-points, spin-polarised, light settings) on 16 vCPUs, summing to 3.3 h.", "VASP, optB86b-vdW single point (24 atoms, 90 k-points, spin-polarised, light settings): 12 min on 32 vCPUs (AMD EPYC).", "The learned potential PET-OMat, finite-difference Hessian to precondition DFT's relaxation, 6 runs: from 10 s (12 atoms) to 15 s (6 atoms) on 4 vCPUs, summing to 72 s.", "VASP, optB86b-vdW relaxation, 6 runs (spin-polarised): from 6.2 min (6 atoms, 100 k-points, 7 steps) to 59 min (12 atoms, 128 k-points, 10 steps) on 16 vCPUs, summing to 2.6 h.", "VASP, optB86b-vdW single point with band energies (12 atoms, 324 k-points, bands at 102 k-points, spin-polarised): 13 min on 16 vCPUs (AMD EPYC).", "Together these used 105 vCPU-hours."]}}